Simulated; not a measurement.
{"step": "Cu(P(CH3)3)(acac)* → Cu(P(CH3)3)* + acac*", "covered_by": "O*, 15 in the cell, or 8.2 a nm²", "abbreviations": {"acac": "acetylacetonate, C5H7O2"}, "face": "θ-CuAl₂(001)", "about": "Part of a network of reactions for the thermal atomic layer deposition of CuAl2 on itself. The slab was cut from the crystal at rev-vdW-DF2's lattice (a = 6.044, c = 4.870 Å), and is 7.1 Å thick, with its lowest 55% of atoms held and Al outermost. In rev-vdW-DF2 it had the lowest surface energy of 29 endings of 9 low-index faces that aren't polar, each in its smallest cell, at chemical potentials midway between those of the film's equilibria with its two neighbouring solids. In rev-vdW-DF2's tests of this slab with Cl, CO and an adatom, a finer k-mesh than the energies' moved an energy of adsorption by up to 0.07 eV (5.8%), a wider cell (where the site was the same) by 0.02 eV (1.8%), and more held layers by 0.10 eV (8.0%), where the percentages are of those energies' mean size. The film is taken to be this form of the crystal, though it may grow in another, or be amorphous.", "method": "Plane-wave PAW DFT in our DFT code. rev-vdW-DF2 made the structures and vibrations, from starts that learned potentials proposed, and r²SCAN+rVV10, optB88-vdW and RPBE are single points on those structures. optB88-vdW is close kin to rev-vdW-DF2, so their agreement shows little. RPBE has no dispersion, so it binds large fragments too weakly, to the slab and to each other. A star marks what is adsorbed. Energies are electronic, with no zero-point energy unless they say so. PET-MAD ran with D3 dispersion. The slab is Al80Cu30, with its lowest 60 atoms held, in a cell of 1.83 nm² by 27.5 Å, with a dipole correction. Its k-mesh is 2×2 shifted for structures and 3×3 for energies, which are extrapolated from a Gaussian smearing of 0.2 eV. Each energy had a search for lower electronic states. rev-vdW-DF2's also tested for a magnet, and the other methods have spin only where it found one. In a bond or a structure the slab's atoms are marked (s) and the layer's (l), and z is from the slab's highest atom under the layer alone. Atoms count as bonded within 1.22 times the sum of their covalent radii plus 0.1 Å, and hollows of different stacking aren't told apart. Wavenumbers are with the slab held still, so by the reduced mass the stretch of a bond to one of its atoms is too low, by up to about half where that atom is much the lighter. The layer is held still too, so the stretch of a heavy atom's bond to one of its light atoms can be several times too low. The layer's copies are spectators, and whatever the equation names is added to them. Every structure has that same count, which stay whole on the slab but are arranged anew, and its energy is taken against the layer alone, as its own search arranged it, which needn't be the lowest way. What is added can squeeze the spectators into the rest of a small cell, which can cost more than on a wide face at this coverage. Only a metal atom that is added, bare or in a complex, may bond to spectators, and not if one of its ligands is their like. Any other bond to one counts as another species, and so as another step. Whether such a layer would form, or last at a process's temperature, isn't tested here. Each reactant and product is at its lowest found, in a cell of its own with the whole layer. But Cu(P(CH3)3)(acac)* was sought by landing the free molecule, so a lower form may lie behind a barrier. A path may pass through such a form, and the values still count from the given one.", "the_layer_alone_in_rev-vdW-DF2": {"copies_by_their_bonds": {"O to 3 Al": 13, "O to 2 Al and 1 Cu": 1, "O to 2 Al": 1}, "it_rebuilds_the_face": "It moves atoms of the slab by up to about 1.1 Å."}, "search": "The learned potential PET-MAD began 32 scans, tried tops in 80 further arrangements of the spectators, and refined the lowest. Another search began from a low pose of Cu(P(CH3)3)(acac)* that DFT had relaxed. DFT tried only the lowest few paths, and a lower one may exist. Moves between sites, of the spectators too, are taken to be faster than the step.", "known_errors": ["Against 15 barriers of small molecules on Ru, Rh, Ir and NiAl, derived from measurements (three are those of functionals that match molecular beams, one of them RPBE), the mean absolute error was 0.41 eV (46% of the mean size) in rev-vdW-DF2, 0.50 (55%) in r²SCAN+rVV10, 0.35 (39%) in optB88-vdW and 0.16 (18%) in RPBE. On average rev-vdW-DF2 put the 7 from the gas 0.56 eV (77%) too low, the 5 splittings on the surface 0.29 eV (31%) too low and the 3 recombinations 0.28 eV (22%) too high. In rev-vdW-DF2, 29 differences between them of over 0.2 eV (0.87 on average) were 58% off, and 86% had the right sign. So rev-vdW-DF2 missed our pass mark (0.2 eV and 25%, with differences under 50% off and 85% right in sign). RPBE met it. Trends between faces are barely tested. No measured case had a halogen, a precursor or a large ligand, or was on Mo or a silicide.", "In all 26 whole reactions that were checked against tabulated enthalpies (of metal halides, carbonyls and RuO₄), all four methods put the way from the gaseous precursor to the film too far uphill, by a mean 1.6 to 1.9 eV a molecule (47% to 57% of the mean size). Their spread doesn't show this error, and how it's shared among the steps is unknown.", "That check is of clean faces. Among spectators only two values were checked, water's binding among O on Ru and CO's barrier to burning among O on Rh (with 0.44 of a layer, against the measured 0.5), and the mean absolute error was 0.18 eV (20% of the mean size) in rev-vdW-DF2, 0.33 (37%) in r²SCAN+rVV10, 0.18 (21%) in optB88-vdW and 0.27 (30%) in RPBE. These are too few for a pass.", "A lower arrangement may exist. A fragment that is no step's reactant has seldom had such a start.", "Of 161 random states and tops on covered faces, a search twice as long from another seed found one lower by over 0.1 eV for 29 (18%), by 1.12 eV at most, and only a higher one for 25. It found one for 1 of the 2 that had none.", "In 14 random cases with no spin in the narrower cells, VASP's r²SCAN+rVV10 gave the saddles' heights over their two ends within 0.008 eV of this program's on average (1.0% of their mean size), and 0.04 eV at worst."], "outcome": "The top is a saddle that was converged on DFT's forces, with a negative curvature along its mode. DFT relaxations from its two sides gave the structures before and after it. Those could stop at 0.05 eV/Å, so either may be a shelf and no true minimum. The saddle's mode hardly changes the reacting Cu–O distance, so it's mainly another motion, such as a turn, a slide or an approach to the slab.", "top_above_the_reactants_eV": {"covered": {"rev-vdW-DF2": 0.09, "r²SCAN+rVV10": 0.14, "optB88-vdW": 0.09, "RPBE": 0.09, "range": "0.05 eV, 49% of their mean size (0.05 eV without RPBE)"}}, "top_above_the_free_molecule_eV": {"covered": {"rev-vdW-DF2": -3.54, "r²SCAN+rVV10": -4.25, "optB88-vdW": -3.76, "RPBE": -1.05, "range": "3.20 eV, 102% of their mean size (0.71 eV without RPBE)", "signs": "agree"}, "clean": {"rev-vdW-DF2": -3.55, "r²SCAN+rVV10": -3.79, "optB88-vdW": -3.79, "RPBE": -1.59}}, "top_above_the_products_eV": {"covered": {"rev-vdW-DF2": 2.02, "r²SCAN+rVV10": 1.82, "optB88-vdW": 2.16, "RPBE": 2.29, "range": "0.47 eV, 23% of their mean size (0.34 eV without RPBE)"}}, "reaction_energy_eV": {"covered": {"r²SCAN+rVV10": -1.68, "optB88-vdW": -2.07, "RPBE": -2.2, "signs": "agree"}, "clean": {"rev-vdW-DF2": -0.69, "r²SCAN+rVV10": -0.76, "optB88-vdW": -0.63, "RPBE": -0.83}}, "rates": {"about": "By transition-state theory, at kT/h over the highest in free energy of the top and the two sides, with no tunnelling, diffusion or count of equivalent paths. Where two fragments meet, a constant is per site, and is to be multiplied by both coverages. The adsorbate's atoms vibrate harmonically on a rigid slab, with imaginary modes and those under 50 cm⁻¹ raised to that, which understates the entropy of what is loosely bound. They leave out the layer's own vibrations and the entropy of its arrangements.", "°C": [200, 300, 400], "forward": {"rev-vdW-DF2_zero_point_change_to_the_top_eV": -0.01, "rev-vdW-DF2_prefactor_over_the_top_at_300_°C_per_s": "1.8e+12", "log10_rate_constant_per_s": {"rev-vdW-DF2": [11.4, 11.6, 11.7], "r²SCAN+rVV10": [10.8, 11.1, 11.3], "optB88-vdW": [11.4, 11.6, 11.7], "RPBE": [11.4, 11.5, 11.6], "range": [0.6, 0.5, 0.4], "range_without_RPBE": [0.6, 0.5, 0.4]}}, "backward": {"rev-vdW-DF2_zero_point_change_to_the_top_eV": 0.0, "rev-vdW-DF2_prefactor_over_the_top_at_300_°C_per_s": "1.9e+12", "log10_rate_constant_per_s": {"rev-vdW-DF2": [-9.3, -5.5, -2.8], "r²SCAN+rVV10": [-7.1, -3.7, -1.4], "optB88-vdW": [-10.7, -6.7, -3.9], "RPBE": [-12.1, -7.8, -4.8], "range": [5.0, 4.1, 3.4], "range_without_RPBE": [3.6, 3.0, 2.5]}}, "from_the_gas": {"about": "Of an ideal gas that is trapped at every collision, and then either leaves or takes this step, on 15 sites a nm². It assumes a free way to where the path begins, which may be a ready hole in the layer, so the real chance may be orders of magnitude lower.", "collisions_per_site_and_s_at_10_Pa": [5200.0, 4700.0, 4400.0], "log10_chance_per_collision_if_the_way_in_is_free": {"rev-vdW-DF2": [0.0, 0.0, 0.0], "r²SCAN+rVV10": [0.0, 0.0, 0.0], "optB88-vdW": [0.0, 0.0, 0.0], "RPBE": [0.0, -0.3, -1.3], "range": [0.0, 0.3, 1.3], "range_without_RPBE": [0.0, 0.0, 0.0]}}}, "in_rev-vdW-DF2": {"apart": {"Cu(P(CH3)3)(acac)*": "Cu to 3 Al and 1 Cu; O to 1 Al (×2); C to 1 Al", "Cu(P(CH3)3)*": "Cu to 4 Al and 1 Cu", "acac*": "O to 1 Al (×2); C to 1 Al (×2)"}, "along_the_path": {"before": {"eV_against_the_top_on_the_structures_mesh": -0.1, "parting_Cu1–O7_Å": 2.15, "bonded": "Cu to 3 Al and 1 Cu; O to 1 Al (×2); C to 1 Al"}, "top": {"eV_against_the_top_on_the_structures_mesh": 0.0, "parting_Cu1–O7_Å": 2.19, "bonded": "Cu to 3 Al and 1 Cu; O to 1 Al (×2); C to 1 Al"}, "after": {"eV_against_the_top_on_the_structures_mesh": -1.47, "parting_Cu1–O7_Å": 4.0, "bonded": "Cu to 3 Al and 1 Cu; O to 1 Al; C to 1 Al (×2); O to 2 Al; Cu to a spectator's O"}}, "at_the_top": {"bonds_to_the_slab_Å": {"Cu1–Al(s)": [2.44, 2.5, 2.68], "Cu1–Cu(s)": [2.55], "O7–Al(s)": [1.78], "C10–Al(s)": [2.06], "O15–Al(s)": [1.78]}, "own_bonds_Å": {"C2–C6": 1.5, "Cu1–O7": 2.19, "C6–O7": 1.37, "C6–C8": 1.35, "C8–C10": 1.48, "C10–C11": 1.54, "C10–O15": 1.45, "Cu1–P20": 2.24, "C16–P20": 1.83, "P20–C21": 1.83, "P20–C25": 1.83}, "bader_charge_e": -2.0, "bader_charges_e": {"Cu1": -0.06, "C2": 0.03, "C6": 0.48, "O7": -1.35, "C8": -0.07, "C10": -0.07, "C11": 0.02, "O15": -1.3, "C16": -0.54, "P20": 1.6, "C21": -0.54, "C25": -0.53}, "work_function_eV": {"the_layer_alone": 4.32, "with_it": 3.67}, "wavenumbers_cm-1": "35 49 66 78 95 107 108 126 138 161 167 175 192 196 211 213 217 220 232 242 246 249 285 305 334 374 417 431 476 548 577 650 696 719 722 775 809 828 831 837 899 937 940 945 954 988 1008 1011 1049 1151 1161 1268 1270 1290 1304 1345 1352 1392 1401 1404 1408 1409 1410 1422 1424 1429 1449 1615 2902 2909 2938 2942 2946 2953 2984 3020 3022 3024 3024 3027 3036 3042 3043 3048", "to_the_nearest_spectators_Å": ["H14–O(l) 2.41", "O7–O(l) 2.66", "H17–O(l) 2.77"], "structure_Å": "Cu1 0.00 0.00 0.70; C2 1.49 3.94 2.28; H3 2.40 4.38 2.71; H4 1.06 4.65 1.56; H5 0.74 3.81 3.08; C6 1.77 2.62 1.63; O7 0.68 2.06 1.04; C8 2.97 1.99 1.68; H9 3.77 2.53 2.19; C10 3.34 0.63 1.22; C11 4.23 -0.02 2.30; H12 5.11 0.59 2.52; H13 3.64 -0.12 3.23; H14 4.56 -1.02 2.00; O15 2.23 -0.27 1.01; C16 -2.15 -1.15 3.29; H17 -2.58 -1.94 2.67; H18 -2.16 -1.47 4.35; H19 -2.76 -0.25 3.16; P20 -0.44 -0.81 2.74; C21 0.46 -2.35 3.13; H22 0.37 -2.60 4.20; H23 0.05 -3.18 2.54; H24 1.52 -2.23 2.86; C25 0.18 0.39 3.98; H26 1.23 0.61 3.77; H27 -0.40 1.32 3.89; H28 0.07 -0.01 5.00; Cu(s) -0.13 0.08 -1.84; Al(s) 0.07 2.33 -0.62; Al(s) -1.67 -1.26 -0.55; Al(s) 1.88 -1.08 -0.53; Al(s) 4.41 0.75 -0.54; O(l) 5.31 -2.51 0.26; O(l) -1.53 3.03 -0.09; O(l) -3.13 -2.17 -0.04"}}, "notes": ["Cu(P(CH3)3)(acac)* is bound differently on the clean face (Cu to 3 Al; O to 1 Al; C to 1 Al; O to 2 Al), so the two faces' values are of unlike states.", "Some of the clean face's values are from a cell of another width.", "On the clean face, the Cu–O distance is already 2.24 Å in the minimum before the saddle, which is past what counts as a bond.", "The two faces' tops are bound in unlike ways, so their difference includes a change of path."], "doubts": ["The barrier to getting through the layer from the gas has no estimate here, and may be what limits this step.", "Some of these results are doubtful; see the notes after them."], "notes_on_the_results": {"doubts": ["Cu(P(CH3)3)(acac)*, with the layer, moves an atom of the slab by about 1.59 Å, so it doesn't simply lie on the face as that was cut.", "On PET-MAD 27 of 112 starts of Cu(P(CH3)3)(acac)* broke up, so it may split where it reaches the slab, as most of those starts put it in a ready hole in the layer. Its state is only the lowest that stayed whole.", "Cu(P(CH3)3)*, with the layer, moves an atom of the slab by about 1.2 Å, so it doesn't simply lie on the face as that was cut.", "acac*, with the layer, moves an atom of the slab by about 1.64 Å, so it doesn't simply lie on the face as that was cut.", "acac* on the clean face moves an atom of the slab by 0.8 Å, so it doesn't simply lie on the face as that was cut.", "On a rigid slab the saddle has no imaginary mode, so its lowest one is left out of the rates.", "The top, with the layer, moves an atom of the slab by about 1.56 Å, so it doesn't simply lie on the face as that was cut.", "The top is taken against the reactant's rearranged layer too."]}, "run_times": ["a search for a fragment's layers with the learned potential PET-MAD (145 atoms): 3,817 s on 16 vCPUs (AMD EPYC).", "anneals by molecular dynamics, and relaxations with a learned potential, and not DFT (125 atoms): 107 s on one shared H100.", "relaxations with a learned potential, and not DFT (125 atoms): 2 s on one shared H100.", "rev-vdW-DF2 relaxation of a slab in our DFT code, 5 runs (125 atoms): 154 to 322 s each on 16 vCPUs (AMD EPYC, Intel Xeon).", "rev-vdW-DF2 single point on a slab in our DFT code, with a search for lower electronic states, 6 runs (125 to 153 atoms): 44 to 613 s each on 16 vCPUs (AMD EPYC, Intel Xeon).", "a search for a fragment's poses with the learned potential PET-MAD (138 atoms): 2,880 s on 16 vCPUs (AMD EPYC).", "a search for a step's saddles with the learned potential PET-MAD, 3 runs (138 to 153 atoms): 1,628 to 4,321 s each on 16 vCPUs (AMD EPYC, Intel Xeon).", "a search for a fragment's poses among spectators with the learned potential PET-MAD (153 atoms): 3,518 s on 16 vCPUs (Intel Xeon).", "rev-vdW-DF2 search for a saddle and its ends in our DFT code, with the learned potential PET-MAD choosing the steps, 2 runs (153 atoms): 1,169 to 2,401 s each on 16 vCPUs (AMD EPYC, Intel Xeon).", "r²SCAN+rVV10 single point on a slab in our DFT code, with a search for lower electronic states, 3 runs (125 to 153 atoms): 281 to 325 s each on 16 vCPUs (AMD EPYC, Intel Xeon).", "optB88-vdW single point on a slab in our DFT code, with a search for lower electronic states, 3 runs (125 to 153 atoms): 85 to 112 s each on 16 vCPUs (AMD EPYC).", "RPBE single point on a slab in our DFT code, with a search for lower electronic states, 3 runs (125 to 153 atoms): 73 to 159 s each on 16 vCPUs (AMD EPYC, Intel Xeon).", "rev-vdW-DF2 force constants of an adsorbate by finite differences in our DFT code, 5 runs (153 atoms): 1,271 to 3,051 s each on 16 vCPUs (AMD EPYC, Intel Xeon)."]}